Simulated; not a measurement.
{"material": "amorphous SiO₂/largely crystalline HfO₂ with an oxide layer of 75% B and 25% Ba", "family": "dipole layers between amorphous silica and largely crystalline hafnia", "design": {"dopant": "B", "codopant": "Ba", "share": 25}, "added_cations_1e14_per_cm2": {"B": 5.44, "Ba": 1.81}, "method": "Learned potentials made this structure. NEP89 quenched the two films, and PET-MAD relaxed them, and then, with every mass set to 25 u, melted the middle of the stack at 5000 K, held it at 3200 K for 4.5 ps, cooled it to 1400 K in 9 ps and then to 100 K, and relaxed it. r²SCAN at 500 eV (PAW, Γ point, dipole correction) then relaxed it for up to 12 steps, towards 0.12 eV/Å. Atoms tagged 0 stayed where the potentials put them, and those tagged 2 moved as one body. The undoped stacks' and crystalline oxides' values were calculated beforehand in the DFT code, with the same PAW files. A threshold shift is the vacuum step of a blank, which is the same stack with a layer of HfO₂, less this stack's.", "check_against_measurements": "This method missed its check: for six elements, differences between mean shifts were 0.32 V off, where 0.25 was allowed and predicting no change gives 0.44. That supports a large change's direction, and not its size. The other quantities are unchecked. No measured shift was compared for B. No measured shift was compared for Ba.", "limits": "There is no silicon channel, gate metal or fixed charge, and the layer was put at the interface by hand. The potentials have no explicit long-range electrostatics. PET-MAD's energies favour large dipoles more than r²SCAN's do, so it probably exaggerates differences between layers. The slab's free faces can set its gap. The melt's height is fixed by an assumed volume for each oxide, which the added thickness mostly repeats.", "note": "This is one small glass. Its step scatters from glass to glass by 0.6 to 1.2 V, depending on the layer, so only the mean of many is a prediction. A state's shares are as the DFT code divides it among the atoms, and another division would give other shares.", "zero_of_the_shifts": "The blank only adds HfO₂ to HfO₂, which should shift nothing, yet its vacuum step lies 0.26 ± 0.05 V from that of the stack with no layer, for an unknown cause. So the zero of these shifts is unsure by about that much, and those from the blank were mostly more negative than the measured ones.", "threshold_shift_of_all_cells_V": {"mean": -0.662, "standard_error": 0.083, "cells": 128, "mean_from_the_stack_with_no_layer": -0.397}, "r2SCAN": {"vacuum_step_hafnia_less_silica_eV": -1.242, "slab_gap_eV": 4.307, "highest_filled_state_shares": {"Si": 0.0, "O": 0.94, "Hf": 0.06, "B": 0.0, "Ba": 0.0}, "lowest_empty_state_shares": {"Si": 0.0, "O": 0.39, "Hf": 0.61, "B": 0.0, "Ba": 0.0}, "threshold_shift_V": -0.384, "largest_force_left_eV_per_angstrom": 0.079, "dopants": {"B": {"effective_coordination_number": 2.96, "oxygen_bond_angstrom": 1.372, "share_of_its_oxygens_on_Si": 0.33, "share_of_its_oxygens_on_Hf": 0.4}, "Ba": {"effective_coordination_number": 4.55, "oxygen_bond_angstrom": 2.694, "share_of_its_oxygens_on_Si": 0.0, "share_of_its_oxygens_on_Hf": 0.78}}, "Si_O_Si_bridges": 44, "oxygens_on_one_Si": 8, "O_O_bonds": 0}, "structure_from_the_learned_potentials": {"cell_angstrom": [10.5, 10.5, 29.0], "elements": "Si Si O O Si O O Si O Si Si Si O O O O Si Si O O O O Si O O O O O Si O Si O O O O O Si O Si O Si O O O O O O O O O Si O Si Si Si Si O Si O O O O O Si Si O O O O O O Si O O O O O O Hf O O O O O Hf O O Hf O Hf O O Hf O O O Hf Hf O Hf Hf O O Hf O O O O Hf Hf O Hf Hf Hf O O O O Hf O O O O O O O Hf O Hf Hf O O Hf O O O O Hf Hf Hf O Hf O O O B O O O Ba O B O O O B Ba O B O B B O", "tags": "1001111011100101110100101010010110101001110001111110100011100001001110101122122121122222211111211212222112122221212111122211111121222121212111221111111111111111111", "positions_angstrom": [[5.594, 4.455, 13.706], [10.06, 7.42, 6.28], [2.42, 7.739, 7.418], [3.671, 8.12, 9.73], [8.219, 9.371, 10.851], [0.494, 3.659, 9.159], [6.497, 5.487, 10.175], [6.4, 3.985, 6.826], [2.969, 1.561, 12.252], [9.819, 0.507, 13.913], [5.117, 1.61, 14.83], [7.18, 6.887, 5.974], [9.618, 8.591, 7.332], [1.365, 0.734, 10.566], [2.889, 2.609, 8.342], [0.871, 8.915, 9.431], [1.398, 1.81, 11.8], [7.473, 4.263, 9.672], [6.654, 5.325, 5.884], [0.868, 3.405, 11.554], [2.307, 5.9, 5.622], [6.117, 7.909, 5.243], [5.061, 5.31, 10.938], [0.992, 3.598, 6.816], [4.105, 4.451, 9.952], [8.722, 7.001, 5.414], [0.353, 6.114, 10.475], [6.251, 1.048, 8.39], [8.091, 9.01, 7.696], [5.361, 4.286, 12.139], [3.432, 8.661, 8.268], [8.693, 10.163, 13.138], [0.245, 9.916, 14.724], [0.709, 1.144, 8.264], [6.857, 2.848, 10.157], [4.889, 4.062, 7.396], [0.056, 4.445, 10.468], [2.571, 5.163, 8.097], [4.986, 8.916, 5.868], [1.833, 7.819, 11.611], [1.419, 10.45, 9.135], [9.656, 8.503, 11.2], [0.806, 8.001, 5.376], [0.138, 6.085, 7.041], [6.625, 2.439, 6.245], [5.124, 0.603, 13.533], [5.189, 0.907, 10.858], [2.827, 6.421, 17.996], [7.82, 0.483, 10.684], [8.922, 4.408, 10.42], [3.451, 8.005, 11.316], [2.778, 10.134, 8.261], [0.522, 7.802, 10.614], [1.266, 2.675, 8.151], [3.678, 4.028, 8.462], [6.469, 0.862, 6.765], [4.361, 6.658, 11.576], [4.264, 0.51, 12.15], [5.81, 2.99, 14.322], [7.447, 4.266, 8.025], [7.717, 10.283, 6.709], [4.834, 8.659, 7.474], [3.55, 8.438, 5.181], [6.538, 1.273, 10.009], [1.484, 5.181, 6.871], [7.299, 7.582, 7.459], [9.121, 1.534, 14.935], [7.95, 9.042, 9.294], [7.285, 8.726, 12.036], [5.354, 0.035, 5.84], [3.857, 9.425, 11.989], [2.321, 7.546, 5.803], [2.713, 2.238, 18.09], [8.038, 2.74, 17.824], [3.715, 4.433, 23.768], [6.16, 7.927, 23.815], [10.318, 0.961, 19.967], [6.48, 6.175, 22.003], [7.597, 0.927, 22.283], [3.08, 4.407, 20.121], [3.759, 6.172, 21.807], [0.065, 6.87, 18.643], [2.442, 7.909, 20.105], [9.014, 9.675, 21.806], [7.597, 4.426, 22.289], [8.968, 7.928, 23.764], [3.714, 0.928, 23.758], [2.348, 7.924, 22.285], [6.155, 0.923, 23.808], [2.343, 2.871, 16.232], [5.049, 0.6, 19.258], [3.11, 7.436, 14.26], [8.92, 9.823, 19.611], [4.315, 5.366, 14.146], [8.962, 0.929, 23.76], [2.662, 9.723, 18.133], [1.458, 8.012, 18.094], [10.262, 6.175, 23.392], [3.309, 4.54, 16.633], [2.348, 4.426, 22.289], [5.013, 9.673, 23.387], [6.479, 2.677, 22.001], [1.234, 9.676, 22.005], [6.773, 4.492, 18.236], [3.574, 1.994, 15.063], [6.159, 4.422, 23.819], [0.344, 1.272, 12.911], [9.007, 2.68, 21.807], [5.011, 6.174, 23.395], [2.345, 0.927, 22.288], [3.758, 2.683, 21.808], [9.574, 2.942, 16.194], [7.6, 7.925, 22.289], [3.841, 2.584, 19.676], [1.229, 6.175, 21.998], [7.678, 9.994, 18.021], [8.069, 6.015, 18.042], [7.757, 1.045, 20.076], [9.297, 2.73, 19.662], [8.966, 4.433, 23.765], [3.761, 9.673, 21.802], [1.228, 2.676, 21.998], [2.562, 0.911, 20.196], [1.347, 0.866, 16.258], [0.046, 2.401, 17.888], [2.537, 9.615, 15.07], [1.225, 0.781, 18.508], [8.213, 7.976, 20.138], [10.261, 9.675, 23.394], [3.882, 6.322, 19.744], [0.91, 7.923, 23.815], [0.904, 0.927, 23.816], [5.01, 2.676, 23.394], [7.726, 4.346, 20.123], [0.909, 4.423, 23.815], [10.29, 4.377, 19.851], [3.718, 7.926, 23.757], [3.869, 9.606, 19.73], [10.259, 2.676, 23.392], [9.167, 6.052, 19.691], [5.539, 2.936, 18.728], [6.58, 1.172, 18.092], [6.484, 9.674, 21.995], [9.008, 6.177, 21.806], [5.264, 5.655, 18.57], [1.393, 10.336, 15.388], [5.848, 1.082, 16.19], [7.012, 5.219, 14.015], [8.736, 4.672, 15.529], [6.503, 7.845, 17.178], [0.061, 9.539, 18.356], [2.408, 8.262, 15.144], [7.846, 8.27, 14.384], [5.017, 8.06, 19.48], [6.47, 4.747, 16.253], [7.868, 9.014, 13.287], [9.903, 6.834, 14.544], [4.234, 6.68, 16.137], [3.511, 5.803, 16.967], [0.728, 3.65, 15.433], [3.92, 6.466, 14.796], [7.4, 4.858, 15.298], [1.503, 7.722, 16.025]]}, "structure_after_r2SCAN": {"cell_angstrom": [10.5, 10.5, 29.0], "elements": "Si Si O O Si O O Si O Si Si Si O O O O Si Si O O O O Si O O O O O Si O Si O O O O O Si O Si O Si O O O O O O O O O Si O Si Si Si Si O Si O O O O O Si Si O O O O O O Si O O O O O O Hf O O O O O Hf O O Hf O Hf O O Hf O O O Hf Hf O Hf Hf O O Hf O O O O Hf Hf O Hf Hf Hf O O O O Hf O O O O O O O Hf O Hf Hf O O Hf O O O O Hf Hf Hf O Hf O O O B O O O Ba O B O O O B Ba O B O B B O", "tags": "1001111011100101110100101010010110101001110001111110100011100001001110101122122121122222211111211212222112122221212111122211111121222121212111221111111111111111111", "positions_angstrom": [[5.609, 4.581, 13.719], [10.06, 7.42, 6.28], [2.42, 7.739, 7.418], [3.675, 8.161, 9.74], [8.24, 9.392, 10.848], [0.484, 3.659, 9.152], [6.495, 5.499, 10.171], [6.4, 3.985, 6.826], [2.997, 1.619, 12.242], [9.869, 0.637, 13.937], [5.123, 1.763, 14.858], [7.18, 6.887, 5.974], [9.618, 8.591, 7.332], [1.404, 0.779, 10.561], [2.889, 2.609, 8.342], [0.875, 8.945, 9.434], [1.434, 1.872, 11.785], [7.477, 4.28, 9.672], [6.654, 5.325, 5.884], [0.91, 3.476, 11.537], [2.307, 5.9, 5.622], [6.117, 7.909, 5.243], [5.058, 5.338, 10.936], [0.992, 3.598, 6.816], [4.109, 4.463, 9.95], [8.722, 7.001, 5.414], [0.37, 6.147, 10.473], [6.251, 1.048, 8.39], [8.091, 9.01, 7.696], [5.345, 4.344, 12.163], [3.432, 8.661, 8.268], [8.745, 10.276, 13.179], [0.332, 10.09, 14.748], [0.709, 1.144, 8.264], [6.874, 2.861, 10.157], [4.889, 4.062, 7.396], [0.07, 4.479, 10.451], [2.571, 5.163, 8.097], [4.986, 8.916, 5.868], [1.849, 7.868, 11.612], [1.434, 10.472, 9.142], [9.677, 8.537, 11.204], [0.806, 8.001, 5.376], [0.138, 6.085, 7.041], [6.625, 2.439, 6.245], [5.113, 0.722, 13.579], [5.225, 0.923, 10.882], [2.91, 6.684, 18.021], [7.852, 0.501, 10.656], [8.933, 4.449, 10.406], [3.47, 8.057, 11.33], [2.778, 10.134, 8.261], [0.54, 7.835, 10.614], [1.266, 2.675, 8.151], [3.678, 4.028, 8.462], [6.469, 0.862, 6.765], [4.372, 6.701, 11.562], [4.29, 0.567, 12.179], [5.853, 3.13, 14.366], [7.447, 4.266, 8.025], [7.717, 10.283, 6.709], [4.834, 8.659, 7.474], [3.55, 8.438, 5.181], [6.556, 1.287, 10.009], [1.484, 5.181, 6.871], [7.299, 7.582, 7.459], [9.192, 1.7, 14.937], [7.951, 9.03, 9.298], [7.349, 8.798, 12.086], [5.354, 0.035, 5.84], [3.882, 9.473, 12.019], [2.321, 7.546, 5.803], [2.738, 2.489, 18.125], [8.062, 2.964, 17.82], [3.772, 4.676, 23.803], [6.217, 8.17, 23.851], [10.366, 1.194, 19.998], [6.537, 6.418, 22.039], [7.654, 1.17, 22.319], [3.148, 4.651, 20.152], [3.816, 6.415, 21.843], [0.15, 7.079, 18.748], [2.507, 8.145, 20.144], [9.071, 9.918, 21.842], [7.654, 4.669, 22.325], [9.025, 8.17, 23.8], [3.771, 1.171, 23.794], [2.406, 8.167, 22.321], [6.212, 1.166, 23.844], [2.36, 3.087, 16.261], [5.093, 0.84, 19.298], [3.043, 7.534, 14.282], [8.96, 10.056, 19.633], [4.345, 5.52, 14.154], [9.019, 1.172, 23.795], [2.695, 9.949, 18.178], [1.497, 8.234, 18.141], [10.319, 6.418, 23.428], [3.284, 4.787, 16.646], [2.406, 4.669, 22.325], [5.07, 9.916, 23.422], [6.536, 2.92, 22.037], [1.291, 9.919, 22.041], [6.82, 4.723, 18.246], [3.595, 2.214, 15.082], [6.216, 4.665, 23.854], [0.363, 1.375, 12.886], [9.064, 2.923, 21.843], [5.068, 6.416, 23.43], [2.402, 1.17, 22.323], [3.815, 2.926, 21.844], [9.592, 3.122, 16.2], [7.657, 8.168, 22.324], [3.879, 2.826, 19.7], [1.286, 6.417, 22.034], [7.718, 10.227, 18.048], [8.131, 6.24, 18.065], [7.799, 1.291, 20.098], [9.338, 2.956, 19.686], [9.023, 4.676, 23.8], [3.818, 9.916, 21.838], [1.285, 2.918, 22.033], [2.609, 1.151, 20.228], [1.416, 1.062, 16.276], [0.078, 2.602, 17.885], [2.602, 9.746, 15.16], [1.272, 1.003, 18.545], [8.27, 8.213, 20.169], [10.318, 9.917, 23.43], [3.952, 6.568, 19.772], [0.967, 8.166, 23.85], [0.962, 1.17, 23.852], [5.068, 2.918, 23.43], [7.764, 4.581, 20.139], [0.966, 4.666, 23.851], [10.327, 4.592, 19.878], [3.775, 8.169, 23.793], [3.92, 9.84, 19.766], [10.316, 2.919, 23.428], [9.203, 6.278, 19.732], [5.567, 3.174, 18.731], [6.614, 1.397, 18.122], [6.542, 9.917, 22.031], [9.065, 6.42, 21.842], [5.317, 5.898, 18.569], [1.468, 10.51, 15.427], [5.849, 1.237, 16.222], [7.025, 5.36, 13.976], [8.762, 4.843, 15.491], [6.597, 8.066, 17.131], [0.095, 9.758, 18.391], [2.403, 8.395, 15.193], [8.032, 8.317, 14.401], [5.076, 8.306, 19.506], [6.52, 5.019, 16.253], [7.986, 9.086, 13.321], [10.087, 6.824, 14.444], [4.28, 6.884, 16.125], [3.551, 6.04, 16.984], [0.74, 3.867, 15.456], [3.927, 6.614, 14.802], [7.428, 5.067, 15.273], [1.487, 7.876, 16.07]]}, "run_times": ["melt and quench of 2 cells with the learned potential PET-MAD, 64 runs (163 atoms): 2,264 to 5,945 s each on 4 vCPUs (AMD EPYC, Intel Xeon).", "r²SCAN relaxation, 128 runs (163 atoms): 100 to 1,123 s each on 16 vCPUs (AMD EPYC, Intel Xeon).", "HSE06 single point, 4 runs (163 atoms): 363 to 443 s each on 16 vCPUs (AMD EPYC)."]}